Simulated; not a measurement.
{"formula": "Na2Ca3B5O8(SO4)2(OH)2Cl", "space_group": "C2/c", "property": "point defect", "of": {"defect": "Be on B's site", "site": ["B", "4e", 0, 0.8067, 0.25]}, "method": {"name": "r²SCAN supercell at one k-point, searched from several starting structures in PBEsol, corrected for its size, and set against HSE06's band edges", "program": "VASP 6.6.1, with our DFT code for the band edges and the permittivity, and pydefect 0.10.1 for the correction", "known_error": "Twenty-four acceptors' levels were 0.26 eV from measured ones on average, and mostly too deep, and localised holes were up to 0.8 eV too deep; formation energies were 0.5 eV off for Schottky and Frenkel pairs, nearly all in halides, and a like calculation of neutral oxygen vacancies was 0.8 eV off."}, "notes": ["The remaining notes are on the crystal's structure and ground state.", "The gap in r²SCAN is typically 20 to 30% too narrow, by our tests."], "caution": "Some of these results are doubtful; see the notes after them.", "values": {"host_band_gap_eV": 7.51, "stable_charges": [0, -1], "further_charges_may_be_stable": true, "transition_levels": [{"charges": "0/-1", "above_valence_band_eV": 2.57, "below_conduction_band_eV": 4.94, "kind": "hole localised at the defect"}], "formation_energy_with_fermi_level_at_valence_band_top_eV": {"0": 1.22, "-1": 3.79}, "formation_energy_with_fermi_level_in_mid_gap_eV": 0.04, "growth_for_these_energies": {"favours_the_defect": "most", "chemical_potentials_from_elements_at_0_K_eV": {"Be": -4.93, "B": -4.94}, "in_equilibrium_with": ["O₂ gas at 1000 K and 1 bar", "solid NaCl from the Materials Project", "solid CaSO₄ from the Materials Project", "solid CaB₃O₅(OH) from the Materials Project", "solid CaB₃O₄(OH)₃ from the Materials Project", "solid Na₂Ca(SO₄)₂ from the Materials Project", "solid Be₂(BO₃)(OH) from the Materials Project"]}, "unpaired_electrons": {"0": 1, "-1": 0}, "capture_of_a_carrier": {"charge_before": 0, "captures": "electron", "zero_phonon_line_eV": 4.94, "relaxation_energy_eV": 1.52, "mean_phonon_energy_meV": 101, "huang_rhys_factor": 15.0, "classical_barrier_to_nonradiative_capture_eV": 1.92, "emission_peak_if_radiative_eV": 3.42, "emission_width_at_300_K_eV": 0.94}}, "structure": {"cell": {"a": 10.088, "b": 7.825, "c": 18.704, "beta": 92.82}, "sites": [["Na", "8f", 0.157, 0.2775, 0.0764], ["Ca", "4e", 0, 0.3928, 0.25], ["Ca", "8f", 0.0879, 0.2595, 0.5975], ["H", "8f", 0.1523, 0.0551, 0.423], ["B", "4e", 0, 0.8067, 0.25], ["B", "8f", 0.1658, 0.0137, 0.8175], ["B", "8f", 0.2397, 0.2694, 0.7496], ["S", "8f", 0.1376, 0.477, 0.4223], ["Cl", "4a", 0, 0, 0], ["O", "8f", 0.0128, 0.4548, 0.3759], ["O", "8f", 0.0397, 0.1017, 0.8151], ["O", "8f", 0.1105, 0.3114, 0.7297], ["O", "8f", 0.1352, 0.345, 0.9499], ["O", "8f", 0.1383, 0.3542, 0.4809], ["O", "8f", 0.154, 0.1425, 0.2725], ["O", "8f", 0.22, 0.0338, 0.3891], ["O", "8f", 0.2291, 0.3709, 0.2096], ["O", "8f", 0.2471, 0.0446, 0.6223]], "relaxed_in": "r²SCAN", "starting_structure": "a calculated one from the Materials Project"}, "ground_state": {"method": "r²SCAN", "program": "our DFT code", "energy_above_hull_meV_per_atom": 0, "magnetic_order": "none"}, "notes_on_the_results": {"notes": ["Charges from +1 to −1 were calculated, in a supercell of 198 atoms whose images lie 10.1 Å apart. There, at one mean-value k-point, away from Γ, VASP relaxed ten defect structures with PBEsol, and then, with r²SCAN, the best at each charge that the defect held. A relaxation stops, often at its first step in the second functional, once it is predicted to gain under 4 meV more in the first or 8 meV in the second, and that gain is counted. One that runs out of steps may have up to 50 meV left. The size correction (after Kumagai and Oba) uses a static permittivity of 6.8 to 7.9 by axis. Of three sites it is on the one that is lowest at a charge of −1, by 0.15 and 0.44 eV in PBEsol. Its other charges were started only there, and on another site its levels may differ.", "Aligned by the mean electrostatic potential, HSE06's valence-band top lies 0.85 eV below r²SCAN's, and its conduction-band bottom 0.30 eV above r²SCAN's, whose gap is 6.36 eV with the supercell's settings. Unless it is said below, a deep level stays put while those edges move, so its depth changes by that edge's shift.", "At the level (0/−1) the hole is localised on a single O (one with 1 B, 1 Be and 1 Ca neighbours). Its energy is taken from the orbital that it empties, in the distorted cell with that orbital filled, since r²SCAN would spread it out, and moves with the valence-band top from r²SCAN to HSE06. It isn't known whether the defect can turn positive, since no starting structure put a second hole into the first one's distortion.", "At a charge of −1, it has 4 O at 1.60 to 1.64 Å, where B had 4 O at 1.45 to 1.51 Å. At a charge of 0 the defect has the localised hole. 85% of its orbital is on one O. The O's bond to B, of 1.40 Å, lengthens by 0.08 Å, its bond to Be, of 1.61 Å, lengthens by 0.11 Å, and its bond to Ca, of 2.31 Å, lengthens by 0.32 Å.", "At a charge of 0 the defect can capture an electron from the conduction-band bottom, which frees 4.94 eV. The atoms then move, by 2.7 amu^½ Å in mass-weighted distance, and give 1.52 eV to phonons, so the emission peaks at 3.42 eV. Of that relaxation, 0.33 eV is the correction for the cell's size, mostly for the ions' polarisation beyond it. The motion and its forces are only those within the cell. By the forces that set off that motion, the phonons' mean energy is 101 meV, and so the Huang–Rhys factor is 15. That makes the band 0.93 eV wide at half its height in the cold, and 0.94 eV at 300 K. The two states' parabolas cross 1.9 eV up, which is the classical barrier to capture without light. Any error in HSE06's gap passes into these energies. Stiff modes rule the phonons' mean energy, so the Huang–Rhys factor is a lower bound. The electron is taken from its band's edge, though by this method it first traps itself in this crystal, by 1.09 eV, which would lower the zero-phonon line by as much. In our tests in GaN, this method's emission peaks were 0.15 to 0.9 eV too low.", "These further numbers aren't settled. A state at a charge of +1 isn't counted, since this method can't put a further, loosely held hole on the same footing as the trapped first one. If it is counted, then by r²SCAN's own states, at +1, 0 and −1, without the trapped one, (+1/0) lies 0.46 eV above the valence-band top.", "By this method a hole also traps itself in the perfect crystal, by 1.17 eV, so no more than the rest of its depth binds it to the defect.", "Cl₂, H₂ and O₂ are taken as no richer than at 1000 K and 1 bar, and all else is at 0 K. With the Fermi level less than 3.72 eV below the conduction-band bottom its energy is below zero, so it would form until it had pushed the Fermi level back.", "Only the nearest neighbours are listed, so longer bonds may be left out. HSE06 often makes so wide a gap too narrow, by a few tenths of an eV or, in the widest, by over 2 eV, so levels may lie further from one edge or both than is given, and one just inside the true gap may be missed. The edges' error also passes into the formation energies of charged states, and of those with a shallow or localised carrier."]}, "run_times": {"this_property": ["Our DFT code, r²SCAN single point (66 atoms, 16 k-points): 10 s on 16 vCPUs (AMD EPYC).", "Our DFT code, HSE06 single point with band energies (66 atoms, 9 k-points, bands at 1 k-point): 3.3 min on 16 vCPUs (AMD EPYC).", "Our DFT code, r²SCAN single point with band energies (66 atoms, 30 k-points, bands at 4 k-points): 13 s on 16 vCPUs (AMD EPYC).", "Our DFT code, r²SCAN DFPT Γ-point phonons, permittivity and Born charges with their ground state (66 atoms, 16 k-points, further k-points of its own for the field's response): 4.1 min on 16 vCPUs (AMD EPYC).", "pydefect, finite-size charge corrections, 15 runs: 2 to 7 s each on 4 vCPUs, summing to 51 s.", "Its runs, timed or not, include those on the perfect crystal, and any on an element, but not those behind its hull of competing phases."]}}